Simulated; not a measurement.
{"title": "The residual resistivity of Pd2Si (Fe2P type) with vacancies on sites of Si, 12.2 for each 100 of all its sites, which is 37% of its Si sites", "composition, at.%": {"Si": 24.1, "Pd": 75.9}, "the perfect crystal": "Pd2Si (Fe2P type), P-62m (189)", "series": ["The residual resistivity of Pd2Si (Fe2P type) with vacancies on sites of Si", "The residual resistivity of Pd2Si (Fe2P type) with defects, about 12 for each 100 of all the crystal's sites", "The residual resistivity of silicides with vacancies on sites of Si, about 12 for each 100 of all the crystal's sites"], "method": "The Kubo–Greenwood formula, summed by our own script on the levels and velocities of plane-wave PAW DFT in VASP 6.6.1, in r²SCAN, PBEsol and LDA, all on structures that PBEsol relaxed at 400 eV on 2×2×2 k-points. Each method has one self-consistent run on each cell, on 8 other inequivalent k-points, at 400 eV, with a Gaussian smearing of 0.1 eV and the PBE PAW datasets Si and Pd. These cells have no spin, since PBEsol, begun with parallel moments, had kept none over 0.15 μB by the end of its relaxation, though its iterations can lose weak ones. A periodic cell conducts perfectly by itself, so each one's conductivity, as a mean over directions, was summed with an added scattering rate η of 0.1 to 0.5 eV (a Lorentzian's half width), and fitted to 1/(ρ + aη) + cη. The result is the cells' mean ρ, and the extrapolation is our own. The atoms are at rest, so it leaves out phonons, as well as grain boundaries, surfaces, spin–orbit coupling and localisation beyond the cell.", "structures found by": "Three supercells of different shapes each had 63 Si and 126 Pd sites. In each, 23 random Si atoms were taken out. Each cell was shaken and relaxed on the learned potential PET-MAD, and PBEsol then relaxed its atoms and its cell. The disorder is frozen in, and wasn't annealed. We didn't calculate whether the crystal would hold so much, or would hold it in this form, so a real film may instead have other defects, clusters or a second phase.", "our tests": "We compared about 680 of our results with about 3 defects for each 100 sites, in PBEsol, with the dilute limit by another method and program, which they needn't match exactly. In hosts with ample carriers, about 530 defects with no spin gave a median of 0.99 times that limit, with four fifths between 0.78 and 1.22 times, and all between 0.3 and 2.5. Another 70 weak scatterers, whose limit is under 5 µΩ·cm, gave 0.8 to 2.3 times, and 34 that were run with spin 0.2 to 1.9. In semimetals and other hosts with few carriers, 46 gave 0.1 to 3.3 times. That leaves out the cases that we call unresolved and ten whose guests lay in another place, and no larger amount was compared. The functionals share these errors, so their spread is no bound on them.", "lab check": "This method narrowly passed its lab check on crystals. r²SCAN (or PBEsol, for three with moments) was off by a factor of 1.32 on average, where our limit for passing is 1.35, against the measured residual resistivities of 21 crystals with 2 to 26% of vacancies or solutes. It gave 0.6 to 1.3 times the measured value, but 3.5 times for one nitride whose perfect crystal is unstable. It put in the right order all ten pairs that differ only in amount, and whose measured values differ by over 20%. None had interstitials or exchanged atoms, and none was of NiAl, TiN, Ru, Mo, Rh or Ir.", "doubts": ["Some of these results are doubtful; see the notes after them."], "results": {"r²SCAN": {"the residual resistivity, in µΩ·cm": 91.2, "the same from each cell alone, µΩ·cm": [93.1, 93.6, 86.9], "the same from η of 0.2 to 0.6 eV, µΩ·cm": 92.6, "the same for the perfect crystal, which should give zero, µΩ·cm": 3.5, "states at the Fermi level, per eV and atom": 0.38, "the perfect crystal's states there": 0.18}, "PBEsol": {"the residual resistivity, in µΩ·cm": 92.5, "the same from each cell alone, µΩ·cm": [95.6, 94.5, 87.5], "the same from η of 0.2 to 0.6 eV, µΩ·cm": 94.1, "the same for the perfect crystal, which should give zero, µΩ·cm": 4.0, "states at the Fermi level, per eV and atom": 0.42, "the perfect crystal's states there": 0.19}, "LDA": {"the residual resistivity, in µΩ·cm": 92.1, "the same from each cell alone, µΩ·cm": [95.2, 94.0, 87.2], "the same from η of 0.2 to 0.6 eV, µΩ·cm": 93.6, "the same for the perfect crystal, which should give zero, µΩ·cm": 4.0, "states at the Fermi level, per eV and atom": 0.42, "the perfect crystal's states there": 0.19}}, "the methods' range, as % of their mean": 1, "the resistivity over the number of defects for each 100 of all the sites, µΩ·cm": {"r²SCAN": 7.5, "PBEsol": 7.6, "LDA": 7.6}, "each element's rough share of the states at the Fermi level within the atoms' spheres, in r²SCAN, %": {"Si": 7, "Pd": 93}, "the relaxed cells, in PBEsol": {"density, g/cm³": 10.0, "the perfect crystal's density, g/cm³": 9.61, "swelling over the perfect crystal with as many sites, % by volume (unsure by 0.5 points or more)": -8.3, "the largest principal strain of any cell against the perfect crystal, at equal volumes, % (unsure by up to 2 points)": 11.1, "rms move of the atoms from their sites, Å": 0.7, "shortest and typical distance from an atom of the first element to the nearest of the second, Å": {"Si–Si": [2.62, 3.49], "Si–Pd": [2.27, 2.34], "Pd–Pd": [2.52, 2.69]}}, "the first cell": {"vectors, Å": [[-0.434, -10.716, 6.928], [-8.813, 5.084, 7.089], [-9.284, -5.89, -10.641]], "atoms, Å": [["Si", -10.05, -9.51, 0.26], ["Si", -11.23, -10.1, 3.48], ["Si", -14.97, -2.19, 0.11], ["Si", -12.16, -4.67, -0.46], ["Si", -15.38, -5.67, 1.6], ["Si", -12.07, -4.1, 3.38], ["Si", -6.47, -11.06, -2.0], ["Si", -5.72, -7.91, 0.47], ["Si", -11.83, -3.42, 7.23], ["Si", -6.5, -11.59, 1.72], ["Si", -6.41, -7.81, 3.83], ["Si", -3.78, -10.02, 4.92], ["Si", -9.91, -12.58, -0.08], ["Si", -7.04, -14.8, -0.59], ["Si", -9.98, -5.64, -6.22], ["Si", -8.65, -2.71, -3.57], ["Si", -8.64, -6.18, -1.59], ["Si", -8.85, -2.24, 1.17], ["Si", -5.42, -4.18, 0.12], ["Si", -9.04, -6.01, 1.8], ["Si", -8.75, -2.42, 4.93], ["Si", -9.4, -1.68, 10.7], ["Si", -15.34, -9.37, 0.37], ["Si", -9.16, -5.41, 12.24], ["Si", -12.28, -7.17, 7.02], ["Si", -9.29, -8.96, 7.29], ["Si", -12.12, -0.48, 1.78], ["Si", -8.55, 1.56, 3.5], ["Si", -9.2, 0.74, 6.86], ["Si", -2.7, -2.98, 2.71], ["Si", -9.41, -9.23, -7.6], ["Si", -9.53, -8.54, -4.21], ["Si", -12.89, -10.68, -2.27], ["Si", -6.48, -6.45, 6.55], ["Si", -5.51, -0.34, 1.72], ["Si", -5.92, -7.16, 10.39], ["Si", -5.41, 0.05, 5.13], ["Si", -14.82, -2.33, -3.6], ["Si", -11.8, -4.1, -3.41], ["Si", -9.92, -12.71, -3.74], ["Pd", -8.11, -10.85, -0.01], ["Pd", -14.26, -7.27, 0.23], ["Pd", -12.11, -8.9, -0.68], ["Pd", -11.4, -11.22, 1.32], ["Pd", -13.57, -9.32, 1.9], ["Pd", -11.12, -8.26, 1.96], ["Pd", -8.93, -11.09, 2.73], ["Pd", -14.49, -7.08, 3.19], ["Pd", -12.6, -8.61, 4.57], ["Pd", -9.72, -10.22, 5.28], ["Pd", -15.19, -9.34, 4.24], ["Pd", -10.36, -7.47, 5.71], ["Pd", -10.65, -6.51, -0.15], ["Pd", -8.89, -7.01, -7.82], ["Pd", -14.54, -4.53, -0.42], ["Pd", -12.68, -5.7, 1.67], ["Pd", -7.77, -8.7, -5.84], ["Pd", -12.94, -2.81, 1.22], ["Pd", -10.63, -6.04, 3.44], ["Pd", -7.54, -7.32, -3.5], ["Pd", -14.46, -4.15, 3.21], ["Pd", -12.84, -5.83, 5.02], ["Pd", -6.78, -8.88, -1.43], ["Pd", -12.96, -2.81, 5.29], ["Pd", -10.89, -5.46, 7.76], ["Pd", -8.36, -7.8, 0.48], ["Pd", -4.92, -10.16, 0.33], ["Pd", -4.27, -12.11, 2.23], ["Pd", -6.88, -9.31, 2.03], ["Pd", -4.28, -8.73, 2.78], ["Pd", -10.89, -5.55, 10.55], ["Pd", -8.82, -8.2, 3.46], ["Pd", -6.01, -10.42, 4.39], ["Pd", -3.48, -1.68, -1.99], ["Pd", -7.3, -8.61, 5.92], ["Pd", -4.56, -7.81, 5.43], ["Pd", -13.41, -0.35, -0.37], ["Pd", -12.03, -13.38, -0.54], ["Pd", -9.09, -4.18, -7.85], ["Pd", -7.48, -5.63, -5.79], ["Pd", -10.25, -3.49, -5.2], ["Pd", -8.05, -13.42, 1.14], ["Pd", -13.84, -1.22, 3.26], ["Pd", -10.69, -1.77, -2.96], ["Pd", -7.49, -4.66, -3.14], ["Pd", -6.26, -6.2, -1.09], ["Pd", -10.11, -4.2, -1.71], ["Pd", -8.38, -2.07, -1.36], ["Pd", -3.92, -6.42, 0.78], ["Pd", -10.8, -1.55, -0.1], ["Pd", -7.9, -4.4, 0.15], ["Pd", -6.62, -6.2, 1.92], ["Pd", -10.47, -4.09, 1.2], ["Pd", -6.52, -2.56, 1.8], ["Pd", -5.63, -5.59, 4.33], ["Pd", -10.82, -2.14, 3.2], ["Pd", -8.48, -3.94, 3.04], ["Pd", -8.22, -5.96, 4.89], ["Pd", -10.45, -4.11, 5.32], ["Pd", -6.47, -2.99, 4.66], ["Pd", -5.28, -4.49, 6.68], ["Pd", -10.11, -1.77, 6.84], ["Pd", -8.07, -3.96, 6.78], ["Pd", -6.69, -5.31, 8.93], ["Pd", -10.53, -3.14, 9.19], ["Pd", -8.03, -2.11, 8.67], ["Pd", -13.69, -11.2, -0.14], ["Pd", -3.03, -6.31, 3.65], ["Pd", -8.31, -3.94, 10.61], ["Pd", -15.83, -11.34, 1.67], ["Pd", -1.73, -8.32, 5.07], ["Pd", -16.85, -7.8, 1.82], ["Pd", -7.46, -0.27, 0.39], ["Pd", -14.57, -7.68, 6.65], ["Pd", -11.78, -9.44, 7.13], ["Pd", -9.63, -0.02, 1.94], ["Pd", -5.14, -3.9, -5.21], ["Pd", -10.48, -7.89, 9.08], ["Pd", -7.17, -0.42, 3.5], ["Pd", -6.31, -2.17, -3.33], ["Pd", -11.65, 1.15, 3.47], ["Pd", -9.7, -0.16, 4.73], ["Pd", -4.97, -4.14, -2.17], ["Pd", -9.72, 2.61, 5.27], ["Pd", -7.42, -0.78, 6.28], ["Pd", -5.79, -1.97, -0.75], ["Pd", -2.85, -4.14, -0.47], ["Pd", -1.39, -5.07, 1.91], ["Pd", -4.52, -4.32, 2.26], ["Pd", -1.16, -2.43, 1.01], ["Pd", -16.87, -6.02, -0.25], ["Pd", -4.44, -1.47, 3.53], ["Pd", -3.6, -3.82, 4.75], ["Pd", -10.22, -10.56, -5.7], ["Pd", -4.65, -1.76, 6.35], ["Pd", -10.92, -7.81, -6.04], ["Pd", -8.27, -10.53, -3.64], ["Pd", -15.13, -6.52, -2.19], ["Pd", -11.76, -8.92, -3.48], ["Pd", -10.58, -11.11, -1.83], ["Pd", -14.56, -8.94, -1.81], ["Pd", -9.55, -8.43, -1.87], ["Pd", -1.77, -0.11, -0.36], ["Pd", -8.56, -6.65, 7.58], ["Pd", -4.7, -9.79, 7.23], ["Pd", -3.74, -1.81, 0.88], ["Pd", -7.16, -8.76, 8.78], ["Pd", -4.75, -7.08, 8.17], ["Pd", -2.17, 0.07, 2.45], ["Pd", -8.34, -6.79, 10.45], ["Pd", -4.47, 1.39, 3.25], ["Pd", -12.26, -5.49, -5.31], ["Pd", -6.69, 2.04, 5.13], ["Pd", -13.11, -2.63, -5.22], ["Pd", -10.01, -6.12, -3.81], ["Pd", -17.2, -2.0, -3.68], ["Pd", -14.14, -4.56, -3.51], ["Pd", -12.37, -6.28, -2.28], ["Pd", -16.67, -4.31, -2.43], ["Pd", -12.96, -2.74, -1.7], ["Pd", -13.51, -11.28, 3.62], ["Pd", -2.79, -5.91, 6.44], ["Pd", -17.76, -9.92, 3.45], ["Pd", -15.57, -1.0, -1.84], ["Pd", -11.58, -14.25, -2.93], ["Pd", -8.27, -12.74, -1.98]]}, "notes_on_the_results": {"doubts": ["In our other runs, in r²SCAN, this crystal distorted easily beside a defect, so part of the value may come from the host's own distortion.", "In the relaxation up to 60% of a cell's atoms on sites moved by over 0.6 Å, so the lattice has partly rebuilt itself, and the name says only how it began.", "A cell changed its shape by 11%, which a film's surroundings might not allow."]}, "run_times": ["relaxations with the learned potential PET-MAD, and not DFT, 4 runs (166 to 189 atoms): 47 to 714 s each on 4 vCPUs (AMD EPYC).", "PBEsol test for moments, in VASP, 4 runs (166 to 189 atoms): 1,022 to 1,687 s each on 32 vCPUs (AMD EPYC).", "PBEsol relaxation, in VASP, 7 runs (166 to 189 atoms): 330 to 5,020 s each on 32 vCPUs (AMD EPYC, Intel Xeon).", "r²SCAN single point with optical matrix elements, in VASP, 6 runs (166 to 189 atoms): 1,485 to 2,352 s each on 32 vCPUs (AMD EPYC, Intel Xeon).", "PBEsol single point with optical matrix elements, in VASP, 6 runs (166 to 189 atoms): 1,007 to 2,231 s each on 32 vCPUs (AMD EPYC).", "LDA single point with optical matrix elements, in VASP, 6 runs (166 to 189 atoms): 772 to 1,830 s each on 32 vCPUs (AMD EPYC, Intel Xeon)."]}